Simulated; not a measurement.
{"formula": "Zr6CuSb2", "space_group": "P-62m", "property": "Mössbauer parameters", "of": {"nucleus": "121Sb"}, "method": {"name": "r²SCAN", "program": "dft", "known_error": "In our tests its isomer shifts missed 16 measured ones by 0.5 mm/s on average, and its quadrupole couplings missed 83 measured ones of various elements, three of them Sb's, by 10% in the median."}, "notes": ["The parameters are for atoms at rest. Velocities are for the γ ray of 37.13 keV. The coupling is eQVzz, for the ground level's tabulated quadrupole moment Q of −543 mb (Stone, IAEA, INDC(NDS)-0833, 2021).", "The isomer shift is against InSb, from the density at the nucleus by a straight line that is fitted to the measured shifts of 16 sites. In our tests that line put InSb itself at +0.47 mm/s, and not at zero. How well it ranks similar crystals hasn't been tested.", "Spin–orbit coupling is left out, which can move the gradients at and beside Sb. In our tests it moved some heavy elements' by next to nothing, and Bi's in Bi₂Se₃ by over half."], "structure": {"cell": {"a": 7.728, "c": 3.768}, "sites": [["Zr", "3f", 0.4037, 0, 0], ["Zr", "3g", 0.7582, 0, 0.5], ["Cu", "1a", 0, 0, 0], ["Sb", "2d", "1/3", "2/3", 0.5]], "relaxed_in": "r²SCAN", "starting_structure": "a calculated one from the Alexandria database"}, "values": {"sites": {"Sb": {"isomer_shift_mm_per_s": 2.14, "quadrupole_coupling_mm_per_s": -1.34, "Vzz_1e21_V_per_m2": 3.05, "asymmetry": 0, "Vzz_axis": "along c"}}}, "ground_state": {"method": "r²SCAN", "program": "dft", "energy_above_hull_meV_per_atom": 0, "magnetic_order": "none"}, "notes_on_the_results": {"notes": ["By Löwdin's projections, Sb's valence shell holds 1.48 s and 3.77 p electrons, of which the p orbital along the axis of Vzz holds 1.23 electrons, and the two across it 1.27 each on average. These counts move charge from anions to cations, so they compare only between sites with like neighbours, and to about 0.03 electron. In our tests an imbalance of under 0.2 electron followed the gradient poorly. In a few test crystals an s electron was worth about −19 mm/s of shift, and a p electron +1."]}, "run_times": {"this_property": ["r²SCAN single point with electric field gradients (9 atoms, 2,662 k-points): 24 s on 16 vCPUs (AMD EPYC).", "r²SCAN single point with electric field gradients (9 atoms, 1,377 k-points): 68 s on 4 vCPUs (Intel Xeon).", "r²SCAN single point (9 atoms, 637 k-points): 35 s on 4 vCPUs (AMD EPYC).", "Together these used 13 vCPU-minutes."]}}